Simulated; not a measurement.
{"formula": "Zn6O(BO3)3(OH)", "space_group": "R3c", "property": "relaxed structure and formation energy", "method": {"name": "r²SCAN", "program": "dft", "known_error": "On oxides and halides in our tests, it missed measured formation enthalpies by 0.07 eV per atom and volumes by 1% on average. Its competing phases and elements may have used any of our builds. Put on one zero, their energies agreed within 0.13 meV per atom in nine of ten, but about one magnetic run in fifty ended in another state."}, "notes": ["A learned potential took the relaxation's first steps, and DFT finished it. No distortion of lower symmetry was looked for, except any that an order of spins or orbitals brings, so the crystal may be unstable against one.", "The hull is built from a list of measured and predicted phases of these elements, in the same method. Most of those were relaxed by a learned potential and then loosely by DFT, which in a few left the potential's cell as it was.", "A label such as Zn1 counts that element's sites, in the structure's order.", "The formation energy is relative to hcp Zn, H₂ molecules, α-rhombohedral B and O₂ molecules.", "Our list of phases has no other structure of this formula, so none was compared.", "The relaxed crystal is itself among the listed phases, one from the Materials Project.", "The gap in r²SCAN is typically 20 to 30% too narrow, by our tests."], "structure": {"cell": {"a": 8.151, "c": 26.158}, "sites": [["Zn", "18b", 0.0544, 0.4997, 0], ["Zn", "18b", 0.1722, 0.3967, 0.1095], ["H", "6a", 0, 0, 0.3817], ["B", "18b", 0.145, 0.3333, 0.2214], ["O", "6a", 0, 0, 0.341], ["O", "6a", 0, 0, 0.4353], ["O", "18b", -0.0009, 0.3525, 0.3882], ["O", "18b", 0.0186, 0.4038, 0.8427], ["O", "18b", 0.068, 0.3497, 0.2666]], "relaxed_in": "r²SCAN", "before_relaxation": {"source": "a calculated one from the Materials Project", "space_group": "R3c", "cell": {"a": 8.297, "c": 26.408}, "sites": [["Zn", "18b", 0.0528, 0.4999, 0], ["Zn", "18b", 0.173, 0.3971, 0.109], ["H", "6a", 0, 0, 0.3795], ["B", "18b", 0.1454, 0.3339, 0.2214], ["O", "6a", 0, 0, 0.3388], ["O", "6a", 0, 0, 0.4332], ["O", "18b", 0.0002, 0.3548, 0.3881], ["O", "18b", 0.0183, 0.4044, 0.8427], ["O", "18b", 0.0705, 0.3528, 0.2664]]}}, "values": {"formation_energy_eV_per_atom": -1.95, "energy_above_hull_meV_per_atom": 12, "cohesive_energy_eV_per_atom": 4.85, "band_gap_eV": 3.36, "gap_is_direct": false, "least_direct_gap_eV": 3.46, "density_g_per_cm3": 3.98, "volume_Å3_per_atom": 11.95, "magnetic_order": "none", "dimensions_of_bonding": 3, "is_polar": true, "nearest_neighbours_Å": {"H–O": 1.06, "B–O": 1.37, "Zn–O": 1.93}, "neighbours": {"Zn1 and Zn2": "4 O at 1.93 to 1.99 Å [ZnO₄ tetrahedron, angles 105 to 115°]", "H": "2 O at 1.06 and 1.40 Å (180° apart)", "B": "3 O (1 at 1.37 and 2 at 1.38 Å)", "O1": "1 H at 1.06 Å and 3 Zn at 1.99 Å", "O2": "1 H at 1.40 Å and 3 Zn at 1.93 Å", "O3, O4 and O5": "1 B at 1.37 to 1.38 Å and 2 Zn at 1.93 to 1.97 Å"}, "shortest_distances_of_other_pairs_Å": {"Zn–Zn": 3.14}, "lowest_mixture_of_other_formulas": [{"formula": "Zn4B6O13", "space_group": "I-43m", "share_of_atoms": 0.548, "formation_energy_eV_per_atom": -2.308, "structure_is_from": "the Materials Project"}, {"formula": "ZnO", "space_group": "P6_3mc", "share_of_atoms": 0.333, "formation_energy_eV_per_atom": -1.636, "structure_is_from": "the Materials Project"}, {"formula": "Zn(OH)2", "space_group": "P2_12_12_1", "share_of_atoms": 0.119, "formation_energy_eV_per_atom": -1.282, "structure_is_from": "the Materials Project"}], "energy_above_that_mixture_meV_per_atom": 12}, "notes_on_the_results": {"notes": ["Through its 4 O, each Zn shares corners with 5 Zn (Zn–O–Zn 108 to 119°) and 3 B. Through its 3 O, B shares corners with 6 Zn.", "No moments survive from a start with parallel spins.", "The band gap is indirect, from a point near k = (0.21, 0.21, 0) to Γ. The least direct gap lies at Γ. Here k is in the reciprocal axes of the conventional cell."]}, "run_times": {"relaxation_and_ground_state": ["The learned potential PET-MAD, first guess at the structure, which DFT may not use (42 atoms): 22 s on 4 vCPUs (AMD EPYC).", "r²SCAN single point, 2 runs (42 atoms): 7 s (25 k-points, spin-polarised) and 8 s (108 k-points) on 16 vCPUs (AMD EPYC).", "r²SCAN relaxation (42 atoms, 25 k-points, 7 steps): 27 s on 16 vCPUs (Intel Xeon).", "r²SCAN single point with band energies, 2 runs (42 atoms, 25 k-points): 11 s (bands at 29 k-points) and 14 s (bands at 11 k-points) on 16 vCPUs.", "Together these used 19 vCPU-minutes."]}}